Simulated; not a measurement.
{"reaction": "[MoOF₄(HF)] + H⁺ + e⁻ ⇌ [MoF₅(H₂O)]", "what": "Reduction of Mo(VI) with 5 × fluoride, at a net charge of 0, to Mo(V), with a proton for each electron", "ligand": {"name": "fluoride", "as_a_neutral_molecule": "HF", "SMILES_without_its_movable_protons,_and_with_its_donors_numbered": "[F-:1]"}, "about": "An equilibrium in water at 25 °C and infinite dilution, of the sort that decides what wet etches, cleans and polishes dissolve and keep in solution. A complex here has one central atom, and is given in its lowest form found, with whatever number of bound waters that has. Ions and ligands are crossed to fill series, so many of these species would really precipitate, polymerise or react further, or form too slowly to be seen, and none of that is considered.", "series": ["Reduction of M(VI) with 5 × fluoride, at a net charge of 0, to M(V), with a proton for each electron", "Reduction of Mo(VI) with 5 × L, at a net charge of 0, to Mo(V), with a proton for each electron", "Reduction of Mo(VI) with n × fluoride, at a net charge of 0, to Mo(V), with a proton for each electron", "Reduction of Mo(VI) with 5 × fluoride, at a net charge of q, to Mo(V), with a proton for each electron"], "method": {"solvent": "There are two models of the water, both inside a continuum. The fuller one gives each solute 12 explicit outer waters, beyond any that are bound to its centre. The other has no outer waters. The continuum has no hydrogen bonds, and hydrates small or highly charged ions too weakly, so without outer waters a reaction that neutralises charge is often too favourable by many powers of ten.", "structures": "The learned potential OrbMol-v2, with a cheap continuum and corrections from DFT, searched the number of bound waters, the donors, the protons' places, the shape and the conformation. The lowest forms were then relaxed in B3LYP-D4 by PySCF, in C-PCM water with SMD's radii, with def2-SVP on H to F, def2-TZVP on heavier atoms (less the main groups' f functions), and diffuse functions on N, chalcogens and halogens. They were ranked by their free energy in ωB97M-V, the main method, less 8 kJ/mol for each bound water, which is our estimate of its gain from outer waters. The lowest was given outer waters, as were any close second and any likely form with one or two more bound waters, which may last only among outer ones. The lowest of those was then taken, by that method and the potential's vibrations, or by DFT's own where those were in doubt. It's used in every method. The model with no outer waters uses the form from which that cluster was begun, which needn't be its own lowest. Except under its clusters, a species is described below as it is with no outer waters.", "outer_waters": "The learned potential searched about 250 arrangements of the outer waters on that form, and B3LYP-D4 relaxed the whole of the likeliest cluster in which the solute keeps its protons and ligands. Its vibrations are from one-sided differences of DFT's forces, less the potential's estimate of their anharmonic error. A solute X has the chemical potential of X(H₂O)₁₂, less that of (H₂O)₁₂ at a twelfth of the liquid's concentration. One minimum so stands for the liquid's many arrangements. Bound waters may come off as it relaxes, which leaves more than 12 outer ones, and those further ones are subtracted at water's own chemical potential. The solute's conformation isn't searched again among the waters, so it may keep an inner hydrogen bond that they would really open. A free ligand, or an ion with only water's ligands, usually has the mean of two or three independent searches. Any CCSD(T) value with outer waters is ωB97M-V's, plus what CCSD(T) changes in the reaction without them, in which each proton is for this counted as H₃O⁺ less H₂O. There is none if a species has another form among the waters.", "free_energies": "All methods share the terms for nuclear motion: a rigid rotor with B3LYP-D4's unscaled harmonic vibrations, from differences of its forces, with Grimme's free-rotor entropy for modes under about 100 cm⁻¹. Small imaginary wavenumbers, which waters' nearly free turns often give, count as real. The terms include the spin's multiplicity and the symmetry number, which for a complex and its clusters is that of its donors on the nearest ideal polyhedron, halved if it's chiral and its ligand isn't. A linear complex has the whole molecule's, if that is larger. Other forms, conformers and orbital degeneracy aren't counted. Solutes are at 1 mol/L, and water is the pure liquid.", "stand_ins": "So it searched again, with a closed-shell element standing in for the centre, for the outer waters of [MoOF₄(HF)], and for the outer waters of [MoF₅(H₂O)]. DFT relaxed both results with the real element, and the second was taken if it was clearly lower or a new form.", "energies": "Final energies are single points by PySCF, in the def2-TZVPD basis with density fitting, in SMD's continuum of water at 25 °C, with SMD18's radii for Br and I and at least 2 Å for each metal. Elements past Kr have def2's scalar-relativistic core potentials, and there is no other relativity, no spin–orbit coupling and no counterpoise correction. The second continuum is C-PCM, with 1.2 times the van der Waals radii (1.32 Å for H, and at least 2.4 Å for metals) and no surface tensions. The values in a vacuum are on the same structures. There most ions with two or more negative charges don't bind their last electrons, which only the basis holds in. Open shells are unrestricted. Several fillings of the centre's open shell were tried where its levels lie close.", "water": "With outer waters, a water molecule's chemical potential is the step from (H₂O)₁₂ to (H₂O)₁₃, by the means of about 16 searches of each. Without them, it's that of one molecule in the continuum, at 55.34 mol/L.", "electrons": "The electron is at the standard hydrogen electrode, with H₂ gas at 1 bar calculated in the same method.", "properties": "Charges, spins and Wiberg's bond orders are of ωB97M-V's orbitals in SMD, in intrinsic atomic orbitals that are built on the free atoms' Hartree–Fock orbitals. The frontier levels are that calculation's too, where the lowest empty one is often a diffuse state, and the dipole is about the centre of mass.", "tests": "Of 464 species that were searched again with twice the starts, 13 came out over 14 kJ/mol lower with outer waters, which is 2.5 powers of ten in a constant, and 13 as much higher. The largest fall was 25 kJ/mol. Of 925 searches of outer waters on ions that had several, 1 ended over 25 kJ/mol above their middle one, or the lower of two. Such a stray is left out, but wouldn't be noticed in a complex with a ligand, which nearly always has only one. In 189 reactions with no outer waters, ωB97M-V/def2-QZVPPD was 2.9 kJ/mol from the main method on average (4.2% of their free energies' mean size). In 189 reactions with no outer waters, ωB97M-V by Psi4 was 0.9 kJ/mol from the main method on average (1.3% of their free energies' mean size).", "runs": "The runs below include those on rival forms, whose warnings needn't apply to the forms that are used."}, "no_value_with_outer_waters": "No cluster of [MoOF₄(HF)] lasted in DFT: in 5 attempts, a hydroxide or hydronium ion split off.", "results": [{"model": "with no outer waters", "equation": "[MoOF₄(HF)] + H⁺ + e⁻ ⇌ [MoF₅(H₂O)]", "known_error": "Against 76 potentials that were measured, or follow from measured constants, ωB97M-V's values with no outer waters were 0.47 V off on average (83% of their mean size), with a mean error of +0.43. The other methods' average misses were: PBE0-D3(BJ) 0.36, r²SCAN-D4 0.27, LC-ωPBE-D3(BJ) 0.44, CCSD(T) 0.29 (on 12). Between like-charged cases that differ only in the ion or the ligand, the 104 changes were off by 29% of their measured mean size, and 99% of the 83 of 0.2 V or more had the right sign. Within one oxidation state, the 46 changes were off by 18% of their measured mean size, and 100% of the 35 of 0.2 V or more had the right sign. The check of ωB97M-V, whose marks were 0.3 V, 50% and 85%, was missed. For the 4 with this case's charges, the mean error was +0.25. Too few have this ion or this ligand to give an error for those.", "standard potential against the hydrogen electrode, in V": {"ωB97M-V": 0.48, "PBE0-D3(BJ)": 0.38, "r²SCAN-D4": 0.07, "LC-ωPBE-D3(BJ)": 0.61}, "agreement": "The 4 methods agree in sign, and span 0.54, or 112% of ωB97M-V's value. They share the structures and the model of the water, whose errors aren't in that spread.", "in_another_continuum": {"ωB97M-V in C-PCM": 0.46}}], "change_per_unit_of_pH_V": -0.059, "free_energy's_parts_kJ_per_mol, with H₂ as the reductant": {"ωB97M-V energy in a vacuum": -28.4, "ωB97M-V SMD solvation": -48.9, "B3LYP-D4 nuclear motion, with spin and symmetry": 30.8, "total with no outer waters": -46.5}, "species": [{"species": "[MoOF₄(HF)]", "spin": "singlet", "coordination_number": 6, "shape": "distorted octahedral", "opposite_each_other": ["F and F", "F and F", "HF and O"], "bonds_to_the_centre": [{"donor": "F", "B3LYP-D4_lengths_Å": [1.86, 1.862, 1.862, 1.862], "ωB97M-V_bond_orders": [0.72, 0.72, 0.72, 0.72]}, {"donor": "HF", "B3LYP-D4_lengths_Å": [2.51], "ωB97M-V_bond_orders": [0.09]}, {"donor": "O", "B3LYP-D4_lengths_Å": [1.647], "ωB97M-V_bond_orders": [2.01]}], "ωB97M-V_charges_e": {"Mo": 2.19, "F, on average": -0.47, "HF": 0.06, "O": -0.38}, "most_positive_proton": {"on": "F", "ωB97M-V_charge_e": 0.527, "B3LYP-D4_bond_length_Å": 0.943}, "ωB97M-V_levels_eV": {"highest filled": -13.72, "lowest empty": -2.368}, "ωB97M-V_dipole_D": 2.71, "ωB97M-V_SMD_solvation_energy_kJ_per_mol": -34.0, "B3LYP-D4_zero_point_energy_kJ_per_mol": 60.6, "symmetry_number": 4, "searched": {"relaxations by the learned potential": 352, "constitutions ranked by DFT": 13, "forms that DFT began to relax": 5}, "B3LYP-D4_harmonic_wavenumbers_cm⁻¹": "68 122 131 146 165 207 215 253 288 292 305 500 577 649 652 673 1078 3815", "B3LYP-D4_atoms_Å": "Mo 0.000 0.000 0.000; F 1.759 0.186 -0.581; F 1.099 1.117 1.961; F -1.401 0.149 1.218; F -0.203 1.822 -0.314; F 0.588 -1.453 1.004; O -0.729 -0.701 -1.300; H 1.553 0.600 2.607"}, {"species": "[MoF₅(H₂O)]", "spin": "doublet", "spins_tried": ["doublet"], "ωB97M-V_⟨S²⟩": 0.753, "coordination_number": 6, "shape": "octahedral", "opposite_each_other": ["F and F", "F and F", "F and H₂O"], "bonds_to_the_centre": [{"donor": "F", "B3LYP-D4_lengths_Å": [1.846, 1.848, 1.873, 1.901, 1.901], "ωB97M-V_bond_orders": [0.8, 0.8, 0.75, 0.68, 0.68]}, {"donor": "H₂O", "B3LYP-D4_lengths_Å": [2.095], "ωB97M-V_bond_orders": [0.39]}], "ωB97M-V_charges_e": {"Mo": 2.16, "F, on average": -0.48, "H₂O": 0.26}, "ωB97M-V_spin_on_the_centre": 0.86, "most_positive_proton": {"on": "O", "ωB97M-V_charge_e": 0.466, "B3LYP-D4_bond_length_Å": 0.975}, "ωB97M-V_levels_eV": {"highest filled": -10.287, "lowest empty": -2.195}, "ωB97M-V_dipole_D": 8.94, "ωB97M-V_SMD_solvation_energy_kJ_per_mol": -82.9, "B3LYP-D4_zero_point_energy_kJ_per_mol": 92.1, "symmetry_number": 4, "searched": {"relaxations by the learned potential": 176, "constitutions ranked by DFT": 4, "forms that DFT began to relax": 9}, "other_forms": [{"form": "[MoF₅(H₂O)₂]", "spin": "doublet", "shape": "capped trigonal prismatic", "donors": {"F": 5, "H₂O": 2}, "free_energy_above_it_with_no_outer_waters_kJ_per_mol": {"ωB97M-V": 25.5, "PBE0-D3(BJ)": 31.8, "r²SCAN-D4": 20.5, "LC-ωPBE-D3(BJ)": 37.1}}], "B3LYP-D4_harmonic_wavenumbers_cm⁻¹": "95 111 122 136 182 182 220 236 237 249 273 449 572 595 619 646 675 742 1598 3687 3766", "B3LYP-D4_atoms_Å": "Mo 0.000 0.000 0.000; F -1.240 -1.328 -0.558; F -1.346 0.881 0.959; F -0.338 0.981 -1.529; F 0.509 -1.087 1.403; F 1.278 1.290 0.564; O 1.494 -0.954 -1.116; H 2.356 -0.542 -1.309; H 1.306 -1.625 -1.799", "its_clusters_with_outer_waters": [{"hydrogen_bonds_given_to_the_outer_waters": 2, "hydrogen_bonds_taken_from_them": 1, "ωB97M-V_charge_on_them_e": 0.32, "B3LYP-D4_bonds_to_the_centre_Å": {"F": [1.859, 1.86, 1.904, 1.917, 1.923], "H₂O": [1.97]}, "ωB97M-V_chemical_potential_less_that_with_no_outer_waters_kJ_per_mol": -12.9}], "the_first_cluster's_B3LYP-D4_atoms_Å": "Mo 0.000 0.000 0.000; F -0.809 1.642 -0.334; F -0.581 0.177 1.818; F 1.637 0.915 0.424; F -1.608 -0.922 -0.434; F 0.820 -1.610 0.438; O 0.552 -0.126 -1.887; H 1.355 0.445 -2.331; H -0.135 -0.359 -2.630; O -1.255 3.046 -3.704; H -1.851 2.435 -3.215; H -0.628 2.456 -4.177; O 4.084 -0.476 -4.014; H 3.344 -0.861 -4.546; H 4.374 -1.191 -3.426; O 0.569 1.336 -5.060; H 0.831 1.830 -5.852; H 1.285 1.464 -4.391; O -4.561 1.086 -4.935; H -4.095 1.857 -5.335; H -4.108 0.289 -5.294; O 2.298 1.230 -2.975; H 3.092 0.687 -3.227; H 2.548 1.966 -2.348; O 2.543 3.144 -1.152; H 2.288 2.561 -0.416; H 1.716 3.638 -1.384; O 1.855 -1.233 -5.475; H 1.322 -1.901 -5.016; H 1.331 -0.408 -5.401; O -1.146 -0.452 -3.746; H -1.864 0.103 -3.341; H -0.694 0.144 -4.380; O -3.040 1.172 -2.711; H -3.472 0.989 -1.863; H -3.742 1.143 -3.415; O 0.241 4.450 -1.862; H 0.401 5.323 -2.251; H -0.293 3.961 -2.537; O -3.170 -1.253 -5.631; H -2.790 -1.289 -6.522; H -2.402 -1.124 -5.036; O -3.158 3.359 -5.740; H -2.704 3.310 -6.594; H -2.439 3.326 -5.066"}], "run_times": ["a search by a learned potential (OrbMol-v2, with a cheap continuum), with single points by B3LYP-D4 in C-PCM water in PySCF, 2 runs (3 to 14 atoms): 18 to 90 s each on 8 vCPUs (AMD EPYC, Intel Xeon).", "relaxation of the likeliest forms by B3LYP-D4 in C-PCM water, in PySCF, 2 runs (11 to 12 atoms): 97 to 460 s each on 8 vCPUs (AMD EPYC).", "a search by a learned potential (OrbMol-v2, with a cheap continuum), with single points and forces by B3LYP-D4 in C-PCM water in PySCF, 2 runs (12 to 14 atoms): 129 to 148 s each on 8 vCPUs (AMD EPYC).", "relaxation of the likeliest forms by B3LYP-D4 in C-PCM water, in PySCF (3 atoms): 17 s on 4 vCPUs (AMD EPYC).", "vibrations by B3LYP-D4 in C-PCM water, in PySCF, 4 runs (2 to 9 atoms): 5 to 259 s each on 4 vCPUs (AMD EPYC, Intel Xeon).", "def2-TZVPD single points in PySCF, in four functionals in SMD water, and in ωB97M-V also in C-PCM and a vacuum, 7 runs (2 to 12 atoms): 5 to 379 s each on 4 vCPUs (AMD EPYC, Intel Xeon).", "a search for forms with more bound waters by a learned potential (OrbMol-v2, with a cheap continuum), with single points by B3LYP-D4 in C-PCM water in PySCF (11 atoms): 29 s on 8 vCPUs (AMD EPYC).", "a search of outer waters by a learned potential (OrbMol-v2, with a cheap continuum), 2 runs (44 to 45 atoms): 838 to 843 s each on 32 vCPUs (AMD EPYC).", "relaxation with outer waters by B3LYP-D4 in C-PCM water, in PySCF, 4 runs (44 to 45 atoms): 503 to 3,692 s each on 16 vCPUs (AMD EPYC, Intel Xeon).", "a search of outer waters by a learned potential (OrbMol-v2, with a cheap continuum), with a closed-shell stand-in for the centre, 2 runs (44 to 45 atoms): 822 to 942 s each on 32 vCPUs (AMD EPYC).", "vibrations by B3LYP-D4 in C-PCM water, in PySCF (12 atoms): 217 s on 16 vCPUs (AMD EPYC).", "vibrations with outer waters by B3LYP-D4 in C-PCM water, in PySCF, 2 runs (45 atoms): 1,816 to 2,992 s each on 32 vCPUs (AMD EPYC, Intel Xeon).", "def2-TZVPD single points in PySCF, in three functionals in SMD water (45 atoms): 1,217 s on 16 vCPUs (Intel Xeon).", "relaxation by B3LYP-D4 in C-PCM water, in PySCF (2 atoms): 17 s on 4 vCPUs (AMD EPYC)."]}